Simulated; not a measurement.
{"formula": "MgSiO3", "space_group": "Pnma", "property": "point defect", "of": {"defect": "interstitial Mg"}, "method": {"name": "r²SCAN supercell at one k-point, searched from several starting structures in PBEsol, corrected for its size, and set against HSE06's band edges", "program": "VASP 6.6.1, with our DFT code for the band edges and the permittivity, and pydefect 0.10.1 for the correction"}, "notes": ["Charges from +2 to 0 were calculated, in a supercell of 80 atoms whose images lie 9.5 Å apart. There, at one mean-value k-point, away from Γ, VASP relaxed 16 defect structures with PBEsol, and then, with r²SCAN, the best at each charge that the defect held. A relaxation stops, often at its first step in the second functional, once it is predicted to gain under 4 meV more in the first or 8 meV in the second, and that gain is counted. One that runs out of steps may have up to 50 meV left. The size correction (after Kumagai and Oba) uses a static permittivity of 13 to 24 by axis.", "Only its likeliest places were calculated, so a lower one may have been missed. Only the nearest neighbours are listed, so longer bonds may be left out. HSE06 often makes so wide a gap too narrow, by a few tenths of an eV or, in the widest, by over 2 eV, so levels may lie further from one edge or both than is given, and one just inside the true gap may be missed. The edges' error also passes into the formation energies of charged states, and of those with a shallow or localised carrier.", "The remaining notes are on the crystal's structure and ground state.", "The measured crystal that matches it was made under high pressure, and may be only metastable at normal pressure.", "A real form can lie above another if it is made at high pressure or temperature. DFT can also misrank two forms, as r²SCAN puts rutile above anatase, and hcp Co above bcc.", "The gap in r²SCAN is typically 20 to 30% too narrow, by our tests."], "caution": "Some of these results are doubtful; see the notes after them.", "structure": {"cell": {"a": 4.933, "b": 6.899, "c": 4.774}, "sites": [["Mg", "4c", 0.0576, 0.25, 0.4849], ["Si", "4a", 0, 0, 0], ["O", "4c", 0.466, 0.25, 0.6034], ["O", "8d", 0.2015, 0.5534, 0.6965]], "relaxed_in": "r²SCAN", "starting_structure": "a measured one from the Crystallography Open Database"}, "values": {"host_band_gap_eV": 7.93, "stable_charges": [2, 0], "further_charges_may_be_stable": true, "transition_levels": [{"charges": "+2/0", "above_valence_band_eV": 4.49, "below_conduction_band_eV": 3.45}], "formation_energy_with_fermi_level_at_valence_band_top_eV": {"+2": -1.25, "+1": 3.84, "0": 7.72}, "formation_energy_with_fermi_level_in_mid_gap_eV": 6.68, "growth_for_these_energies": {"favours_the_defect": "most", "chemical_potentials_from_elements_at_0_K_eV": {"Mg": -1.71}, "in_equilibrium_with": ["the phases into which the crystal would decompose, in its place", "elemental Si", "solid SiO₂ from the Materials Project", "solid Mg₂SiO₄ from the Materials Project"]}, "opposite_growth": {"chemical_potentials_from_elements_at_0_K_eV": {"Mg": -5.14}, "in_equilibrium_with": ["the phases into which the crystal would decompose, in its place", "O₂ gas at 1000 K and 1 bar", "solid SiO₂ from the Materials Project", "solid Mg₂SiO₄ from the Materials Project"], "adds_to_formation_energy_eV": 3.43}}, "ground_state": {"method": "r²SCAN", "program": "our DFT code", "energy_above_hull_meV_per_atom": 201, "magnetic_order": "none"}, "notes_on_the_results": {"notes": ["Aligned by the mean electrostatic potential, HSE06's valence-band top lies 0.93 eV below r²SCAN's, and its conduction-band bottom 0.14 eV above r²SCAN's, whose gap is 6.87 eV with the supercell's settings. Unless it is said below, a deep level stays put while those edges move, so its depth changes by that edge's shift.", "The level (+2/0) takes more than one electron at once (negative U), and there the charge +1 lies 0.60 eV higher.", "At a charge of +2, it has 4 O at 1.80 to 1.96 Å and 1 Mg at 2.18 Å, and one Mg atom has moved 0.9 Å away from it. At a charge of 0, it has 6 O at 1.91 to 1.98 Å, and one Si atom has moved 3.0 Å away from it.", "These energies put the crystal 194 meV per atom above its competing phases of other formulas, so it is taken as level with them, which narrows the chemical potentials' range or fixes them. From its element at 0 K, whatever else that would form, it costs 1.71 eV less.", "No run was made at a negative charge, since the search stops where PBEsol shows no level of the defect's own for more electrons, so such a state isn't ruled out. At charges of +2 and 0, seven of the structures began with this Mg exchanged with a nearby Si. Low-lying results were relaxed at neighbouring charges too. The promising ones were relaxed with r²SCAN too, and were to count only where they lay over 0.05 eV below the best other structure. In VASP's runs with r²SCAN, those led to a lower structure than the rest of the search did, by 0.44 eV at +1 and 2.26 eV at 0. At +1 and 0 this Mg has taken the place of one Si, and lies 0.09 Å from that site. So the defect is there really Mg on Si's site, with an interstitial Si 3.03 to 3.06 Å away. At 0 that Si has 3 O at 1.60 to 1.66 Å. At +1 that Si is bonded to one of the host's Si, at 2.28 Å. At 0 that Si is bonded to one of the host's Si, at 2.07 Å. No barrier between the forms was calculated, so a higher one may persist, with other levels. Not every stable charge has that form, and a level between two forms holds only in equilibrium, since the atoms have to change places. Once this Mg has the site of one Si, and that atom lies about 3.2 Å away or more, the two are taken as separate defects, and aren't counted here. Those may together cost less.", "Where this defect's charge is +1, an atom has left its site, or a carrier lies some way off, so the defect has no clear centre. The size correction's point charge is then put at whichever of several places, among the defect's parts, makes the correction largest. One point charge describes so extended a defect only roughly, so that energy and its levels are less sure.", "O₂ is taken as no richer than at 1000 K and 1 bar, and all else is at 0 K. With the Fermi level less than 0.63 eV above the valence-band top its energy is below zero, so it would form until it had pushed the Fermi level back. No growth is in equilibrium with so unstable a crystal. Its own atoms' chemical potentials are on average 0.19 eV higher than those that are used, and one element's may be many times that, which would shift the formation energies, but not the levels.", "The remaining notes are on the crystal's structure and ground state.", "The crystal lies 201 meV per atom above another structure of this formula, a measured one (COD 1548551) in space group P2_1/c."], "on_the_method": {"known_error": "This sort of defect wasn't checked systematically, but donors' levels deeper than 0.1 eV were 0.4 eV from measured ones on average, and anion vacancies' 0.6 eV; formation energies were 0.5 eV off for Schottky and Frenkel pairs, nearly all in halides, and a like calculation of neutral oxygen vacancies was 0.8 eV off."}}, "run_times": {"this_property": ["Our DFT code, r²SCAN single point (20 atoms, 72 k-points): 11 s on 4 vCPUs (Intel Xeon).", "Our DFT code, HSE06 single point with band energies (20 atoms, 32 k-points, bands at 1 k-point): 34 s on 16 vCPUs (Intel Xeon).", "Our DFT code, r²SCAN single point with band energies (20 atoms, 108 k-points, bands at 4 k-points): 12 s on 4 vCPUs (Intel Xeon).", "Our DFT code, r²SCAN DFPT Γ-point phonons, permittivity and Born charges with their ground state (20 atoms, 72 k-points, further k-points of its own for the field's response): 28 s on 16 vCPUs (AMD EPYC).", "pydefect, finite-size charge corrections, 13 runs: 2 to 3 s each on 4 vCPUs (Intel Xeon), summing to 27 s.", "Its runs, timed or not, include those on the perfect crystal, and any on an element, but not those behind its hull of competing phases."]}}